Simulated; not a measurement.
{"formula": "Ba3SiO5", "space_group": "I4/mcm", "property": "vacancy", "of": {"defect": "Ba vacancy", "site": ["Ba", "8h", 0.1824, 0.6824, 0], "charge": 0}, "method": {"name": "r²SCAN supercell, relaxed in a fixed cell", "program": "dft", "known_error": "In 25 pure metals the vacancy's energy was 0.3 eV from the measured one on average and up to 1.1 eV off, and five vacancies other than O's in compounds with a gap were 0.2 to 1.1 eV too low; no alloy or metallic compound was checked, and of magnetic compounds only two oxides, whose O vacancies were 0.3 and 0.9 eV too high."}, "notes": ["It is in a supercell of 72 atoms that repeats every 10.3 Å.", "In the compound the chemical potential of Ba is at most its element's, and wherever it is lower, the vacancy costs less by as much.", "Only the neutral defect was calculated, though in a crystal with a gap a charged one may cost less.", "An element's sites are numbered in the order in which the structure lists them.", "The remaining notes are on the crystal's structure and ground state.", "The gap in r²SCAN is typically 20 to 30% too narrow, by our tests."], "caution": "Some of these results are doubtful; see the notes after them.", "structure": {"cell": {"a": 7.299, "c": 11.273}, "sites": [["Ba", "4a", 0, 0, 0.25], ["Ba", "8h", 0.1824, 0.6824, 0], ["Si", "4b", 0, 0.5, 0.25], ["O", "4c", 0, 0, 0], ["O", "16l", 0.1272, 0.6272, 0.3373]], "relaxed_in": "r²SCAN", "starting_structure": "a measured one from the Crystallography Open Database"}, "values": {"formation_energy_with_its_atom_put_in_its_element_eV": 6.62, "the_same_with_no_atom_moved_eV": 8.42, "element_as": "bcc Ba (space group Im-3m)", "change_of_net_moment_muB": null}, "ground_state": {"method": "r²SCAN", "program": "dft", "energy_above_hull_meV_per_atom": 0, "magnetic_order": "none"}, "notes_on_the_results": {"notes": ["Of the sites that DFT relaxed, the cheapest is Ba2.", "Relaxing moves the nearest atoms: 8 O by 0.14 Å outwards on average.", "It has no moment. A state with 2.0 μB lies 0.38 eV lower in this cell. It was set aside, since it lies higher once each has its estimated correction for band filling. That estimate is rough for such a vacancy, so its moment is unsure. The crystal's gap in r²SCAN is 4.01 eV, and the vacancy leaves 2.0 holes in the valence band or near it. Electrons or holes crowd the band of so small a cell, and an estimate of that, 1.16 eV, has been taken off the energy. Even so, the vacancy's energy can lie 0.5 eV from a lone one's.", "Many real oxides, nitrides and halides trap a hole on one or two anions beside a cation's vacancy, and a functional without exact exchange tends to spread it. So such a vacancy's empty levels may lie much deeper in the gap, and nothing here shows that it is a shallow acceptor.", "A learned potential (PET-OMat) gave DFT its first guesses, and found no other low minimum by pushing the atoms around this vacancy. Seven further starting structures for DFT had a new bond between two of the vacancy's anions. Those gave no clearly lower form. Also relaxed: Ba1, 0.16 eV higher (its largest move is O's 0.24 Å)."]}, "run_times": {"this_property": ["The learned potential PET-OMat, relaxations of a supercell with a vacancy (71 atoms, 2 defect positions): 1.9 min on 16 vCPUs (AMD EPYC).", "r²SCAN relaxation in a fixed cell, 19 runs (4 k-points): from 23 s (71 atoms, 5 steps) to 91 s (71 atoms, spin-polarised, 10 steps) on 16 vCPUs (AMD EPYC), summing to 16 min.", "r²SCAN single point, 18 runs (71 atoms): from 26 s to 47 s (both of those: 4 k-points, spin-polarised) on 16 vCPUs (AMD EPYC), summing to 11 min.", "r²SCAN single point, 6 runs: from 7 s (18 atoms, 16 k-points) to 80 s (71 atoms, 4 k-points, spin-polarised) on 4 vCPUs (AMD EPYC), summing to 4.3 min.", "Together these used 7.8 vCPU-hours.", "Its runs, timed or not, include those on the perfect crystal, but not any shared ones behind its element's energy."]}}